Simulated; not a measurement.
{"step": "SiCH3* → CH3* + Si*", "face": "Ti₅Si₃(0001)", "about": "Part of a network of reactions for the thermal atomic layer deposition of Ti5Si3 on itself. The slab was cut from the crystal at rev-vdW-DF2's lattice (a = 7.444, c = 5.105 Å), and is 7.7 Å thick, with its lowest 53% of atoms held and Si and Ti outermost. In rev-vdW-DF2 it had the lowest surface energy of 13 endings of 3 low-index faces that aren't polar, each in its smallest cell, at chemical potentials midway between those of the film's equilibria with its two neighbouring solids. It's a magnet in rev-vdW-DF2, with up to 0.3 μB on an atom, and the learned potentials that proposed its structures take no spin. In rev-vdW-DF2's tests of this slab with Cl, CO and an adatom, a finer k-mesh than the energies' moved an energy of adsorption by up to 0.005 eV (0.2%), and more held layers by 0.08 eV (3.8%), where the percentages are of those energies' mean size. The moments lie in the slab's held underside, and the calculated crystal has none. They vary by a few μB a cell with the method and the k-mesh, at little cost in energy. r²SCAN+rVV10 would make the clean slab a stronger magnet, and 10 meV an atom lower than without spin, but that state isn't used.", "method": "Plane-wave PAW DFT in our DFT code. rev-vdW-DF2 made the structures and vibrations, from starts that learned potentials proposed, and r²SCAN+rVV10, optB88-vdW and RPBE are single points on those structures. optB88-vdW is close kin to rev-vdW-DF2, so their agreement shows little, and RPBE has no dispersion, so it binds large fragments too weakly. A star marks what is adsorbed. Each fragment is alone in its cell on a clean face, where a film that grows is crowded and rough. Energies are electronic, with no zero-point energy unless they say so. The slab is Ti54Si36, with its lowest 48 atoms held, in a cell of 1.44 nm² by 25 Å, with a dipole correction. Its k-mesh is 2×2 shifted for structures and 3×3 shifted for energies, which are extrapolated from a Gaussian smearing of 0.2 eV. Each energy had a search for lower electronic states. rev-vdW-DF2's also tested for a magnet, and the other methods have spin only where it found one. Wavenumbers are with the slab held still, so by the reduced mass the stretch of a bond to one of its atoms is too low, by up to about half where that atom is much the lighter. Reactants and products are each at their lowest found, and apart, from runs that aren't among those timed here. Atoms count as bonded within 1.22 times the sum of their covalent radii plus 0.1 Å, and hollows of different stacking aren't told apart.", "search": "The learned potential PET-MAD began 18 scans and 40 guesses with the bonds half made, and refined the lowest, which it also tried at 24 other places. Another learned potential climbed from 32 copies of the lowest tops. DFT tried 2 of the lowest paths, and a lower one may exist. Moves between sites and conformers are taken to be faster than the step. One calculator jumped between all these structures, which is the likely cause of any warning on its trajectory's energy.", "known_errors": ["Against 15 barriers of small molecules on Ru, Rh, Ir and NiAl, derived from measurements (three are those of functionals that match molecular beams, one of them RPBE), the mean absolute error was 0.41 eV (46% of the mean size) in rev-vdW-DF2, 0.50 (55%) in r²SCAN+rVV10, 0.35 (39%) in optB88-vdW and 0.16 (18%) in RPBE. On average rev-vdW-DF2 put the 7 from the gas 0.56 eV (77%) too low, the 5 splittings on the surface 0.29 eV (31%) too low and the 3 recombinations 0.28 eV (22%) too high. In rev-vdW-DF2, 29 differences between them of over 0.2 eV (0.87 on average) were 58% off, and 86% had the right sign. So rev-vdW-DF2 missed our pass mark (0.2 eV and 25%, with differences under 50% off and 85% right in sign). RPBE met it. Trends between faces are barely tested. No measured case had a halogen, a precursor or a large ligand, or was on Mo or a silicide.", "A random 162 steps were searched again on PET-MAD alone, about three times as hard and from another seed. In rev-vdW-DF2 its top was over 0.1 eV lower (about 14% of a typical barrier) in 24, and that much higher in 11. Only 10 of the lower ones were converged saddles that lead to the products, and those were at most 0.5 eV lower.", "As a test of the program alone, VASP made r²SCAN+rVV10 single points on the same structures for 1099 steps of smaller fragments without spin. Its barriers differed from our DFT code's by a mean 0.004 eV (0.6% of their mean size), and by at most 0.03."], "outcome": "The top is a saddle that was converged on DFT's forces, with a negative curvature along its mode. DFT relaxations from its two sides gave the structures before and after it. Those could stop at 0.05 eV/Å, so either may be a shelf and no true minimum.", "top_above_the_reactants_eV": {"rev-vdW-DF2": 1.09, "r²SCAN+rVV10": 1.15, "optB88-vdW": 1.03, "RPBE": 1.07, "range": "0.12 eV, 11% of their mean size (0.12 eV without RPBE)"}, "reaction_energy_eV": {"rev-vdW-DF2": -0.57, "r²SCAN+rVV10": -0.6, "optB88-vdW": -0.54, "RPBE": -0.33, "range": "0.27 eV, 53% of their mean size (0.06 eV without RPBE)", "signs": "agree"}, "rates": {"about": "By transition-state theory, at kT/h over the highest in free energy of the top and the two sides, with no tunnelling, diffusion or count of equivalent paths. Where two fragments meet, a constant is per site, and is to be multiplied by both coverages. The adsorbate's atoms vibrate harmonically on a rigid slab, with imaginary modes and those under 50 cm⁻¹ raised to that, which understates the entropy of what is loosely bound.", "°C": [200, 300, 400], "forward": {"rev-vdW-DF2_zero_point_change_to_the_top_eV": -0.07, "rev-vdW-DF2_prefactor_over_the_top_at_300_°C_per_s": "1.3e+13", "log10_rate_constant_per_s": {"rev-vdW-DF2": [2.1, 4.1, 5.5], "r²SCAN+rVV10": [1.5, 3.6, 5.1], "optB88-vdW": [2.8, 4.7, 6.0], "RPBE": [2.4, 4.3, 5.7], "range": [1.3, 1.1, 0.9], "range_without_RPBE": [1.3, 1.1, 0.9]}}, "backward": {"rev-vdW-DF2_zero_point_change_to_the_top_eV": -0.04, "rev-vdW-DF2_prefactor_over_the_top_at_300_°C_per_s": "5.0e+13", "log10_rate_constant_per_s": {"rev-vdW-DF2": [-3.7, -0.6, 1.6], "r²SCAN+rVV10": [-4.6, -1.3, 1.0], "optB88-vdW": [-2.7, 0.2, 2.3], "RPBE": [-0.8, 1.8, 3.6], "range": [3.8, 3.1, 2.6], "range_without_RPBE": [1.9, 1.5, 1.3]}}}, "in_rev-vdW-DF2": {"apart": {"SiCH3*": "C to 1 Ti; H to 1 Ti; Si to 1 Si and 3 Ti", "CH3*": "C to 3 Ti", "Si*": "Si to 1 Si and 3 Ti"}, "along_the_path": {"before": {"eV_against_the_top_on_the_structures_mesh": -1.11, "parting_C1–Si5_Å": 1.91, "bonded": "C to 1 Ti; H to 1 Ti; Si to 1 Si and 3 Ti"}, "top": {"eV_against_the_top_on_the_structures_mesh": 0.0, "parting_C1–Si5_Å": 2.85, "bonded": "C to 1 Ti; Si to 1 Si and 3 Ti"}, "after": {"eV_against_the_top_on_the_structures_mesh": -0.02, "parting_C1–Si5_Å": 3.32, "bonded": "C to 1 Ti; Si to 1 Si and 3 Ti"}}, "at_the_top": {"bonds_to_the_slab_Å": {"C1–Ti(s)": [2.15], "Si5–Ti(s)": [2.44, 2.44, 2.72], "Si5–Si(s)": [2.6]}, "own_bonds_Å": {"C1–H2": 1.1, "C1–H3": 1.11, "C1–H4": 1.11}, "bader_charge_e": "not given, as its basins were doubtful", "work_function_eV": {"clean": 4.54, "with_it": 4.79}, "d_band_centre_of_the_bonded_atoms_when_clean_eV": 0.95, "moment_of_the_cell_μB": {"clean": 2.07, "with_it": 0.77}, "largest_move_of_a_slab_atom_Å": 0.43, "wavenumbers_cm-1": "122i 116 143 160 260 269 357 420 500 1103 1346 1357 2889 2966 2985", "structure_Å": "C1 0.00 0.00 2.33; H2 0.63 -0.39 3.14; H3 -1.01 -0.44 2.45; H4 -0.08 1.09 2.46; Si5 2.37 -1.37 1.52; Ti(s) 0.31 -0.18 0.21; Ti(s) 1.72 -2.99 -0.18; Ti(s) 3.45 0.01 -0.18; Si(s) 4.23 -2.44 0.06"}}, "doubts": ["Some of these results are doubtful; see the notes after them."], "notes_on_the_results": {"doubts": ["SiCH3* has no spin in r²SCAN+rVV10, which would make the slab a stronger magnet. Its energy includes rev-vdW-DF2's change with spin less the clean slab's, of -0.01 eV.", "SiCH3* had the program's warning on its electronic state: unconfirmed state.", "CH3* has no spin in r²SCAN+rVV10, which would make the slab a stronger magnet. Its energy includes rev-vdW-DF2's change with spin less the clean slab's, of -0.03 eV.", "CH3* had the program's warning on its electronic state: unconfirmed state.", "Si* has no spin in r²SCAN+rVV10, which would make the slab a stronger magnet. Its energy includes rev-vdW-DF2's change with spin less the clean slab's, of -0.01 eV.", "Si* had the program's warning on its electronic state: unconfirmed state.", "The top has no spin in r²SCAN+rVV10, which would make the slab a stronger magnet. Its energy includes rev-vdW-DF2's change with spin less the clean slab's, of -0.01 eV.", "The top had the program's warning on its electronic state: unconfirmed state."]}, "run_times": ["a search for a fragment's poses with the learned potential PET-MAD (95 atoms): 229 s on 16 vCPUs (AMD EPYC).", "a search for a step's saddles with the learned potential PET-MAD (95 atoms): 2,263 s on 16 vCPUs (Intel Xeon).", "rev-vdW-DF2 search for a saddle and its ends in our DFT code, with the learned potential PET-MAD choosing the steps (95 atoms): 4,759 s on 16 vCPUs (Intel Xeon).", "rev-vdW-DF2 relaxation of a slab in our DFT code (90 atoms): 360 s on 16 vCPUs (AMD EPYC).", "rev-vdW-DF2 single point on a slab in our DFT code, with a search for lower electronic states, 5 runs (90 to 95 atoms): 38 to 9,352 s each on 16 vCPUs (AMD EPYC, Intel Xeon).", "r²SCAN+rVV10 single point on a slab in our DFT code, with a search for lower electronic states, 2 runs (90 to 95 atoms): 272 to 334 s each on 16 vCPUs (AMD EPYC, Intel Xeon).", "optB88-vdW single point on a slab in our DFT code, with a search for lower electronic states, 2 runs (90 to 95 atoms): 889 to 7,238 s each on 16 vCPUs (AMD EPYC, Intel Xeon).", "RPBE single point on a slab in our DFT code, with a search for lower electronic states, 2 runs (90 to 95 atoms): 1,175 to 2,293 s each on 16 vCPUs (AMD EPYC, Intel Xeon).", "searches for saddles and their ends with a learned potential, and not DFT (95 atoms): 29 s on one shared H100.", "rev-vdW-DF2 force constants of an adsorbate by finite differences in our DFT code (95 atoms): 1,075 s on 16 vCPUs (AMD EPYC)."]}